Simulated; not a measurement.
{"formula": "CrNiAl12", "space_group": "Amm2", "property": "orbital make-up of the electronic states", "method": {"name": "r²SCAN, with Löwdin's projections of the states", "program": "our DFT code", "known_error": "In our tests on 61 crystals, our DFT code and VASP agreed within 0.05 eV on a centre and 1 point on a share nine times in ten, but another choice of orbitals often changes a share by 10 to 60% of itself, and typically moves a centre by 0.1 eV, or by 0.3 for an early metal's d and 0.7 for a metal's p."}, "notes": ["Our DFT code projects the states on free atoms' orbitals, made orthogonal by Löwdin's method, and our own script averages over energy, so counts and shares are approximate.", "A shell's centre is the mean energy of the middle 80% of its filled states, over all its element's atoms, and its marks are the means around their 10% and 90% points. Its count includes its share of the bonds, so a formally empty shell has one too.", "Energies are from the Fermi level, and states are counted down to −12 eV, or −17 for Cr 3d and Al 3p. A shell may have gaps between its marks, so its centre is a mean and needn't be a level. Weight in a distant band can pull a mark far out, and the centre too.", "Densities of states are of both spins, and are converged to about 5%, except beside narrow peaks and in dips. Those at the Fermi level are averaged over about 0.1 eV, so beside a steep edge they take in its tail.", "The rest of the states lies in shells that aren't named, such as most elements' outer s, or in no orbital, as between the atoms. Most metals' empty p shells aren't projected on, so their neighbours' counts and shares take in part of that weight.", "The remaining notes are on the crystal's structure and ground state.", "r²SCAN puts the magnetic metals Cr, Fe and Co too low in energy beside many of their compounds, so one that has been made can seem unstable, most of all where that element is among its competing phases.", "r²SCAN can give a metal moments that are too large, or that the real one lacks, and can choose the wrong order."], "values": {"filled_shells": {"Cr 3d": {"electrons_per_atom": 5.7, "centre_eV": -1.73, "lower_mark_eV": -4.1, "upper_mark_eV": -0.5}, "Ni 3d": {"electrons_per_atom": 8.9, "centre_eV": -3.06, "lower_mark_eV": -4.3, "upper_mark_eV": -1.7}, "Al 3p": {"electrons_per_atom": 2.1, "centre_eV": -4.44, "lower_mark_eV": -8.9, "upper_mark_eV": -1.0}}, "states_at_the_fermi_level_per_eV_per_atom": 0.3, "mean_states_per_eV_per_atom_in_ranges_from_the_fermi_level": {"−1.5 to 0 eV": 0.4, "−0.3 to 0 eV": 0.32, "0 to 0.3 eV": 0.31, "0 to 1.5 eV": 0.41}, "shares_at_the_fermi_level_percent": {"Al 3p": 50, "Cr 3d": 18, "Ni 3d": 6, "the rest": 27}, "states_at_the_fermi_level_per_eV_per_atom_of_its_element": {"Cr 3d": 0.74, "Ni 3d": 0.25, "Al 3p": 0.17}}, "structure": {"cell": {"a": 8.699, "b": 7.457, "c": 6.53}, "sites": [["Cr", "2a", 0, 0, 0], ["Ni", "2b", 0.5, 0, 0.0673], ["Al", "4c", 0.1513, 0, 0.6802], ["Al", "4c", 0.3467, 0, 0.3856], ["Al", "4d", 0, 0.181, 0.3284], ["Al", "4e", 0.5, 0.1827, 0.7389], ["Al", "8f", 0.2526, 0.1781, 0.0285]], "relaxed_in": "r²SCAN", "starting_structure": "a calculated one, made by putting other elements into a structure from the Materials Project or the Crystallography Open Database and relaxing it with the learned potential PET-OMat"}, "ground_state": {"method": "r²SCAN", "program": "our DFT code", "energy_above_hull_meV_per_atom": 56, "magnetic_order": "antiferromagnetic"}, "notes_on_the_results": {"notes": ["Within 1.5 eV of the Fermi level the density of states, per eV and atom and averaged over about 0.1 eV, is highest (0.54) at −1.30 eV. Within 1.5 eV of the Fermi level it is lowest (0.28) at +0.05 eV."]}, "run_times": {"this_property": ["Our DFT code, r²SCAN single point with density of states (28 atoms, 6×6×6 k-mesh, 11×11×11 k-mesh for the density of states, spin-polarised): 2.5 min on 16 vCPUs (AMD EPYC)."]}}